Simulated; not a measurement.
{"material": "amorphous La₀.₅Si₀.₅O₁.₅N₀.₁₇ on Si", "family": "amorphous insulators on silicon, germanium and other cubic channels", "design": {"channel": "Si", "host": "La", "guest": "Si", "share": 0.5, "nitrogen": 0.1}, "what": "one periodic stack of amorphous La₀.₅Si₀.₅O₁.₅N₀.₁₇ and Si(001), with two interfaces", "formula": "La21N9O76Si109", "method": "A stack is periodic, with two abrupt interfaces on Si(001), and has no native oxide, interlayer, hydrogen or fixed charge. The insulator has just enough extra anions to take the electrons of the faces' cut bonds. The insulator was melted and quenched between the faces by the learned potential PET-MAD, with every mass set to 25 u, under restraints that keep the channel whole, its back bonds free of anions, the anions apart and the film unpolarised. Then r²SCAN relaxed it for up to about eight steps at one k-point, with the channel's inner planes held, and lined up the two sides by the potentials at their atoms. The insulator's edges are medians over 6 cells of the glass alone, which PET-MAD quenched and r²SCAN relaxed. They are from PBE0 with 1/ε∞ of exact exchange, in one snapshot of PET-MAD's zero-point and 300 K vibrations. The channel's edges are HSE06's at r²SCAN's lattice, with the valence edge raised as spin–orbit coupling raises r²SCAN's. The code is our DFT code, but for the channel's lattice and spin–orbit shift and the glass's ε∞, which are VASP's.", "check_against_measurements": {"summary": "This method failed its check, against internal photoemission from one group on 12 channels and photoemission from seven groups on silicon. Between channels, a change in the insulator's conduction edge over the channel's valence edge was 0.68 eV off (root mean square), where 0.5 was allowed and predicting no change gives 0.70. A change of insulator was 0.69 eV off for electrons, against 0.64, and 0.87 for holes, against 0.92. Without silica, both were about twice as far off as predicting no change. Against internal photoemission, the conduction edges of insulators other than silica lay 0.5 eV too low on silicon, on average, and 0.5 eV too high on germanium. Barriers for holes were 0.7 eV too high on average, and Al₂O₃'s and HfO₂'s on silicon 0.9 to 2.3 eV too high. Nine of the alloy channels weren't compared, SiGe among them. The channel's gap, which the barrier for electrons subtracts, is unchecked, as are the density, the permittivity and the bonds.", "properties": {}}, "caveats": ["The potential feels no long-range field, and it sets where the ions near the interface end up, and so the interface's dipole. Melting eight pairs again in r²SCAN moved their mean barriers by up to 0.7 eV, and the standard errors leave that out.", "A stack has a gap if r²SCAN gives it over 0.3 eV at its one k-point. The others are averaged in, and the mean is unsound if they are the majority.", "By our own rule, a cell is partly crystallised if its cations' strongest Bragg peak is over half a perfect crystal's. Glassy ones have 0.15 to 0.4 of it, and some lie between.", "The hybrid's gaps of these glasses can miss those of real films by about 2 eV either way. Silica's is 9.9 eV against a measured 8.9 (Afanas'ev and Stesmans, 2000)."], "against_photoemission": "This very pair wasn't compared. In the check's AlLaO₃ on Si, the insulator's conduction edge over the channel's valence edge is within 0.1 eV of one group's measured value, and the barrier for holes is 0.36 eV above what follows from that group's gap of the insulator. In the check's Si₀.₆Hf₀.₄O₂ on Si, the insulator's conduction edge over the channel's valence edge is 0.28 eV above one group's measured value, and the barrier for holes is 1.22 eV above one group's measured value. In the check's LaLuO₃ on Si, the insulator's conduction edge over the channel's valence edge is 0.12 eV below one group's measured value, and the barrier for holes is 0.21 eV above what follows from that group's gap of the insulator. In the check's LaScO₃ on Si, the insulator's conduction edge over the channel's valence edge is 0.18 eV below one group's measured value, and the barrier for holes is within 0.1 eV of what follows from that group's gap of the insulator. In the check's SiO₂ on Si, the insulator's conduction edge over the channel's valence edge is 0.11 eV below the median of 3 series of measurements (whose values span 0.2 eV), and the barrier for holes is 1.13 eV above the median of 5 series of measurements (whose values span 0.5 eV). Nitrogen moves the valence edge, and this design may miss by another amount.", "this_stack": {"electron_barrier_ev": 2.099, "hole_barrier_ev": 2.502, "r2scan_gap_at_one_k_point_ev": 1.238}, "mean_of_all_stacks": {"electron_barrier_ev": 2.485, "hole_barrier_ev": 2.115, "percent_with_a_gap": 70.0}, "partly_crystallised": false, "strongest_bragg_peak_of_the_cations": 0.212, "mean_atom_of_the_channel_faces": {"bonds_to_insulator_anions": 2.0, "bonds_to_insulator_cations": 0.0, "bonds_along_the_face": 0.0, "share_with_under_four_bonds": 0.0}, "largest_force_left_ev_angstrom": 0.03, "quench_ps": 13.8, "structure_from_learned_potential": {"lattice_angstrom": [[10.88, 0.0, 0.0], [0.0, 10.88, 0.0], [0.0, 0.0, 31.386]], "sites_fractional": [["Si", 0.0126, 0.0085, 0.432], ["Si", 0.2052, 0.2312, 0.4354], ["Si", 0.9812, 0.4865, 0.4334], ["Si", 0.2792, 0.7764, 0.433], ["Si", 0.487, 0.9932, 0.4298], ["Si", 0.7719, 0.2776, 0.4354], ["Si", 0.5065, 0.5196, 0.4313], ["Si", 0.7223, 0.7173, 0.4311], ["Si", 0.1169, 0.3753, 0.3893], ["Si", 0.3663, 0.1345, 0.3929], ["Si", 0.1282, 0.8742, 0.3901], ["Si", 0.3727, 0.6291, 0.3877], ["Si", 0.6248, 0.3777, 0.3917], ["Si", 0.8709, 0.1259, 0.392], ["Si", 0.6283, 0.8765, 0.3904], ["Si", 0.8703, 0.62, 0.3892], ["Si", 0.9961, 0.2475, 0.3464], ["Si", 0.2507, 0.0027, 0.347], ["Si", 0.9995, 0.7487, 0.3478], ["Si", 0.2474, 0.4993, 0.347], ["Si", 0.4991, 0.2511, 0.3486], ["Si", 0.7508, 0.0013, 0.3473], ["Si", 0.5016, 0.7524, 0.346], ["Si", 0.7476, 0.4971, 0.3457], ["Si", 0.125, 0.125, 0.3033], ["Si", 0.375, 0.375, 0.3033], ["Si", 0.125, 0.625, 0.3033], ["Si", 0.375, 0.875, 0.3033], ["Si", 0.625, 0.125, 0.3033], ["Si", 0.875, 0.375, 0.3033], ["Si", 0.625, 0.625, 0.3033], ["Si", 0.875, 0.875, 0.3033], ["Si", 0.0, 0.0, 0.26], ["Si", 0.25, 0.25, 0.26], ["Si", 0.0, 0.5, 0.26], ["Si", 0.25, 0.75, 0.26], ["Si", 0.5, 0.0, 0.26], ["Si", 0.75, 0.25, 0.26], ["Si", 0.5, 0.5, 0.26], ["Si", 0.75, 0.75, 0.26], ["Si", 0.125, 0.375, 0.2166], ["Si", 0.375, 0.125, 0.2166], ["Si", 0.125, 0.875, 0.2166], ["Si", 0.375, 0.625, 0.2166], ["Si", 0.625, 0.375, 0.2166], ["Si", 0.875, 0.125, 0.2166], ["Si", 0.625, 0.875, 0.2166], ["Si", 0.875, 0.625, 0.2166], ["Si", 0.0, 0.25, 0.1733], ["Si", 0.25, 0.0, 0.1733], ["Si", 0.0, 0.75, 0.1733], ["Si", 0.25, 0.5, 0.1733], ["Si", 0.5, 0.25, 0.1733], ["Si", 0.75, 0.0, 0.1733], ["Si", 0.5, 0.75, 0.1733], ["Si", 0.75, 0.5, 0.1733], ["Si", 0.125, 0.125, 0.13], ["Si", 0.375, 0.375, 0.13], ["Si", 0.125, 0.625, 0.13], ["Si", 0.375, 0.875, 0.13], ["Si", 0.625, 0.125, 0.13], ["Si", 0.875, 0.375, 0.13], ["Si", 0.625, 0.625, 0.13], ["Si", 0.875, 0.875, 0.13], ["Si", 0.9986, 0.0025, 0.086], ["Si", 0.2496, 0.2502, 0.0874], ["Si", 0.0001, 0.5025, 0.0856], ["Si", 0.2512, 0.7494, 0.0847], ["Si", 0.5029, 0.997, 0.0865], ["Si", 0.752, 0.2498, 0.0844], ["Si", 0.5051, 0.4979, 0.0854], ["Si", 0.7532, 0.748, 0.088], ["Si", 0.127, 0.3769, 0.0432], ["Si", 0.3781, 0.1251, 0.0451], ["Si", 0.1235, 0.8787, 0.0421], ["Si", 0.384, 0.6263, 0.0413], ["Si", 0.6392, 0.3832, 0.0399], ["Si", 0.8769, 0.1253, 0.0394], ["Si", 0.6325, 0.872, 0.0447], ["Si", 0.8778, 0.6312, 0.0429], ["Si", 0.0275, 0.2335, 0.9993], ["Si", 0.2315, 0.0276, 0.0016], ["Si", 0.978, 0.7749, 0.9977], ["Si", 0.276, 0.4744, 0.0007], ["Si", 0.4871, 0.2688, 0.005], ["Si", 0.7687, 0.9747, 0.9989], ["Si", 0.5427, 0.7288, 0.9988], ["Si", 0.751, 0.529, 0.9939], ["Si", 0.2811, 0.1728, 0.6959], ["O", 0.1913, 0.3907, 0.8653], ["Si", 0.3002, 0.7478, 0.8558], ["N", 0.1802, 0.229, 0.5718], ["O", 0.8897, 0.0134, 0.6734], ["O", 0.5193, 0.8901, 0.7185], ["Si", 0.9395, 0.8738, 0.6735], ["Si", 0.1734, 0.1261, 0.7777], ["O", 0.6493, 0.0347, 0.8014], ["O", 0.4814, 0.791, 0.9567], ["O", 0.8263, 0.9416, 0.8557], ["O", 0.8765, 0.4129, 0.7568], ["O", 0.6042, 0.768, 0.5383], ["O", 0.1871, 0.6654, 0.6439], ["O", 0.6572, 0.5793, 0.8206], ["La", 0.7881, 0.6358, 0.6601], ["O", 0.3392, 0.8485, 0.6574], ["O", 0.3893, 0.8839, 0.4454], ["Si", 0.602, 0.1496, 0.5078], ["O", 0.0946, 0.023, 0.8974], ["O", 0.3988, 0.6669, 0.8844], ["La", 0.4607, 0.0684, 0.8413], ["O", 0.1819, 0.0961, 0.7268], ["O", 0.9156, 0.6575, 0.8544], ["O", 0.2996, 0.1459, 0.8932], ["O", 0.6187, 0.1538, 0.8858], ["O", 0.9849, 0.5718, 0.6813], ["La", 0.0157, 0.2296, 0.5284], ["Si", 0.2067, 0.3042, 0.6174], ["Si", 0.8064, 0.2955, 0.6293], ["O", 0.9779, 0.59, 0.5998], ["La", 0.5332, 0.7199, 0.7817], ["O", 0.6906, 0.0227, 0.9571], ["N", 0.8398, 0.486, 0.9517], ["Si", 0.8588, 0.3442, 0.9336], ["Si", 0.4585, 0.945, 0.6749], ["O", 0.5374, 0.0405, 0.4771], ["O", 0.1054, 0.1195, 0.4489], ["Si", 0.0725, 0.5627, 0.639], ["O", 0.608, 0.6265, 0.4429], ["O", 0.3132, 0.1431, 0.7944], ["O", 0.7875, 0.6151, 0.5528], ["La", 0.3778, 0.3673, 0.9048], ["Si", 0.9698, 0.8838, 0.5237], ["O", 0.2413, 0.737, 0.7226], ["N", 0.3029, 0.3178, 0.7139], ["O", 0.756, 0.2466, 0.9477], ["O", 0.1161, 0.2671, 0.7842], ["N", 0.1408, 0.4275, 0.64], ["O", 0.9002, 0.212, 0.6016], ["O", 0.9919, 0.2839, 0.9509], ["O", 0.1761, 0.5325, 0.7564], ["O", 0.7979, 0.4371, 0.608], ["La", 0.7863, 0.0102, 0.6037], ["O", 0.2127, 0.2949, 0.4816], ["O", 0.6484, 0.3678, 0.7361], ["O", 0.7451, 0.8276, 0.7857], ["O", 0.5784, 0.5076, 0.6691], ["Si", 0.7439, 0.7399, 0.528], ["O", 0.8307, 0.8575, 0.5429], ["O", 0.8853, 0.3459, 0.8819], ["La", 0.8649, 0.6366, 0.7833], ["O", 0.1365, 0.136, 0.9875], ["Si", 0.2422, 0.01, 0.9034], ["Si", 0.1359, 0.6483, 0.5045], ["O", 0.0473, 0.7185, 0.9566], ["O", 0.4671, 0.5281, 0.7436], ["O", 0.573, 0.9572, 0.64], ["La", 0.0278, 0.5542, 0.9023], ["O", 0.3558, 0.9873, 0.5692], ["O", 0.9603, 0.946, 0.4761], ["N", 0.6424, 0.6286, 0.9774], ["O", 0.094, 0.8735, 0.6696], ["N", 0.3888, 0.0844, 0.6726], ["N", 0.3119, 0.7082, 0.8038], ["O", 0.0641, 0.7386, 0.7832], ["O", 0.681, 0.2168, 0.6307], ["O", 0.4994, 0.2392, 0.5274], ["O", 0.5891, 0.8473, 0.8482], ["O", 0.466, 0.3074, 0.8363], ["O", 0.9391, 0.4183, 0.5383], ["La", 0.3184, 0.3799, 0.7899], ["O", 0.236, 0.519, 0.9529], ["La", 0.0222, 0.8664, 0.8481], ["Si", 0.1941, 0.6792, 0.7695], ["O", 0.198, 0.5593, 0.5388], ["La", 0.666, 0.3708, 0.8431], ["La", 0.7268, 0.9875, 0.7311], ["O", 0.8421, 0.3332, 0.6798], ["Si", 0.7897, 0.3178, 0.7303], ["N", 0.3065, 0.9006, 0.8718], ["La", 0.0696, 0.2205, 0.8631], ["La", 0.3352, 0.3959, 0.5291], ["Si", 0.8808, 0.5098, 0.5708], ["La", 0.4917, 0.155, 0.603], ["O", 0.6577, 0.0771, 0.5484], ["O", 0.0862, 0.0428, 0.8069], ["O", 0.3569, 0.3419, 0.6154], ["O", 0.0529, 0.5662, 0.4697], ["Si", 0.2145, 0.7835, 0.6756], ["O", 0.3799, 0.3671, 0.9872], ["O", 0.6931, 0.6133, 0.7298], ["O", 0.8798, 0.8146, 0.6302], ["O", 0.7995, 0.1789, 0.7437], ["O", 0.0183, 0.9928, 0.555], ["O", 0.5234, 0.2051, 0.959], ["Si", 0.5976, 0.5012, 0.7202], ["La", 0.1823, 0.0209, 0.6052], ["La", 0.356, 0.4897, 0.6737], ["O", 0.8734, 0.7982, 0.7113], ["O", 0.168, 0.7058, 0.8784], ["La", 0.4166, 0.8447, 0.5239], ["O", 0.0392, 0.7532, 0.5247], ["N", 0.2483, 0.7356, 0.4828], ["Si", 0.7083, 0.9169, 0.8272], ["O", 0.5711, 0.4556, 0.898], ["O", 0.18, 0.1947, 0.6545], ["O", 0.7823, 0.7392, 0.478], ["O", 0.8733, 0.8762, 0.9819], ["O", 0.711, 0.2159, 0.479], ["La", 0.6137, 0.666, 0.8997], ["Si", 0.648, 0.1514, 0.9353], ["La", 0.0662, 0.3719, 0.7169], ["O", 0.2718, 0.9707, 0.9546], ["O", 0.4436, 0.4678, 0.4731], ["O", 0.8845, 0.3738, 0.4503], ["La", 0.2788, 0.7397, 0.9483]]}, "structure_after_r2scan": {"lattice_angstrom": [[10.88, 0.0, 0.0], [0.0, 10.88, 0.0], [0.0, 0.0, 31.386]], "sites_fractional": [["Si", 0.0126, 0.0075, 0.432], ["Si", 0.2048, 0.2299, 0.4348], ["Si", 0.9811, 0.4857, 0.4339], ["Si", 0.2789, 0.7751, 0.433], ["Si", 0.4858, 0.9927, 0.4288], ["Si", 0.772, 0.2766, 0.4358], ["Si", 0.5068, 0.5187, 0.4313], ["Si", 0.7209, 0.7159, 0.4314], ["Si", 0.1168, 0.3753, 0.3895], ["Si", 0.3659, 0.1347, 0.3926], ["Si", 0.1276, 0.8726, 0.3905], ["Si", 0.3721, 0.6281, 0.3881], ["Si", 0.6254, 0.3772, 0.392], ["Si", 0.8708, 0.1252, 0.3924], ["Si", 0.6287, 0.876, 0.3906], ["Si", 0.8699, 0.6198, 0.3897], ["Si", 0.996, 0.2474, 0.3464], ["Si", 0.2498, 0.0017, 0.347], ["Si", 0.999, 0.748, 0.3476], ["Si", 0.2474, 0.4991, 0.3468], ["Si", 0.4996, 0.2513, 0.3483], ["Si", 0.7507, 0.001, 0.3471], ["Si", 0.501, 0.7513, 0.346], ["Si", 0.7478, 0.4968, 0.3457], ["Si", 0.125, 0.125, 0.3033], ["Si", 0.375, 0.375, 0.3033], ["Si", 0.125, 0.625, 0.3033], ["Si", 0.375, 0.875, 0.3033], ["Si", 0.625, 0.125, 0.3033], ["Si", 0.875, 0.375, 0.3033], ["Si", 0.625, 0.625, 0.3033], ["Si", 0.875, 0.875, 0.3033], ["Si", 0.0, 0.0, 0.26], ["Si", 0.25, 0.25, 0.26], ["Si", 0.0, 0.5, 0.26], ["Si", 0.25, 0.75, 0.26], ["Si", 0.5, 0.0, 0.26], ["Si", 0.75, 0.25, 0.26], ["Si", 0.5, 0.5, 0.26], ["Si", 0.75, 0.75, 0.26], ["Si", 0.125, 0.375, 0.2166], ["Si", 0.375, 0.125, 0.2166], ["Si", 0.125, 0.875, 0.2166], ["Si", 0.375, 0.625, 0.2166], ["Si", 0.625, 0.375, 0.2166], ["Si", 0.875, 0.125, 0.2166], ["Si", 0.625, 0.875, 0.2166], ["Si", 0.875, 0.625, 0.2166], ["Si", 0.0, 0.25, 0.1733], ["Si", 0.25, 0.0, 0.1733], ["Si", 0.0, 0.75, 0.1733], ["Si", 0.25, 0.5, 0.1733], ["Si", 0.5, 0.25, 0.1733], ["Si", 0.75, 0.0, 0.1733], ["Si", 0.5, 0.75, 0.1733], ["Si", 0.75, 0.5, 0.1733], ["Si", 0.125, 0.125, 0.13], ["Si", 0.375, 0.375, 0.13], ["Si", 0.125, 0.625, 0.13], ["Si", 0.375, 0.875, 0.13], ["Si", 0.625, 0.125, 0.13], ["Si", 0.875, 0.375, 0.13], ["Si", 0.625, 0.625, 0.13], ["Si", 0.875, 0.875, 0.13], ["Si", 0.999, 0.0017, 0.0862], ["Si", 0.2495, 0.2496, 0.0876], ["Si", 0.0004, 0.5022, 0.0862], ["Si", 0.252, 0.7483, 0.0851], ["Si", 0.503, 0.9965, 0.087], ["Si", 0.7513, 0.2498, 0.0848], ["Si", 0.506, 0.4965, 0.0857], ["Si", 0.7532, 0.7479, 0.0881], ["Si", 0.1257, 0.3762, 0.0437], ["Si", 0.3773, 0.1228, 0.0457], ["Si", 0.124, 0.8763, 0.0426], ["Si", 0.3839, 0.6248, 0.042], ["Si", 0.64, 0.383, 0.0397], ["Si", 0.8751, 0.124, 0.0401], ["Si", 0.6299, 0.871, 0.045], ["Si", 0.8779, 0.6291, 0.0434], ["Si", 0.0265, 0.2314, 0.0005], ["Si", 0.2303, 0.0262, 0.0026], ["Si", 0.9777, 0.773, 0.9989], ["Si", 0.2756, 0.4731, 0.0019], ["Si", 0.4859, 0.2672, 0.0065], ["Si", 0.768, 0.9725, 0.9999], ["Si", 0.5417, 0.7264, 0.9994], ["Si", 0.7523, 0.5287, 0.9939], ["Si", 0.2803, 0.1716, 0.6957], ["O", 0.1874, 0.3864, 0.8675], ["Si", 0.2987, 0.7456, 0.8561], ["N", 0.1792, 0.2284, 0.5718], ["O", 0.8861, 0.0105, 0.6739], ["O", 0.5157, 0.8887, 0.7193], ["Si", 0.9366, 0.8711, 0.6741], ["Si", 0.1716, 0.1242, 0.7776], ["O", 0.6459, 0.0321, 0.8019], ["O", 0.4788, 0.7875, 0.9573], ["O", 0.8223, 0.9367, 0.8563], ["O", 0.8735, 0.4113, 0.7563], ["O", 0.6047, 0.7655, 0.5393], ["O", 0.186, 0.6641, 0.6441], ["O", 0.6544, 0.5766, 0.8213], ["La", 0.7869, 0.6329, 0.6592], ["O", 0.3375, 0.8476, 0.6582], ["O", 0.3879, 0.884, 0.4443], ["Si", 0.6013, 0.1468, 0.5075], ["O", 0.0931, 0.0184, 0.8985], ["O", 0.3962, 0.6625, 0.8844], ["La", 0.4583, 0.0655, 0.8417], ["O", 0.1806, 0.0949, 0.7266], ["O", 0.9138, 0.654, 0.8545], ["O", 0.2969, 0.1438, 0.8939], ["O", 0.6146, 0.1501, 0.8872], ["O", 0.9837, 0.5695, 0.6808], ["La", 0.0165, 0.228, 0.5274], ["Si", 0.2061, 0.3035, 0.6172], ["Si", 0.806, 0.2926, 0.6289], ["O", 0.9789, 0.5872, 0.5992], ["La", 0.5303, 0.7167, 0.7819], ["O", 0.6898, 0.0207, 0.9583], ["N", 0.8407, 0.4834, 0.9521], ["Si", 0.8579, 0.341, 0.9343], ["Si", 0.4567, 0.9431, 0.6752], ["O", 0.535, 0.0394, 0.4766], ["O", 0.1067, 0.1173, 0.4489], ["Si", 0.0719, 0.5608, 0.6387], ["O", 0.6057, 0.6275, 0.444], ["O", 0.3115, 0.1409, 0.7944], ["O", 0.7863, 0.6127, 0.5534], ["La", 0.3758, 0.3652, 0.9055], ["Si", 0.9703, 0.882, 0.5237], ["O", 0.2397, 0.7343, 0.7228], ["N", 0.3009, 0.3168, 0.714], ["O", 0.7539, 0.2451, 0.9486], ["O", 0.1143, 0.265, 0.7841], ["N", 0.141, 0.426, 0.6407], ["O", 0.899, 0.2078, 0.6014], ["O", 0.9902, 0.2804, 0.9519], ["O", 0.1723, 0.5306, 0.757], ["O", 0.799, 0.4345, 0.6083], ["La", 0.7862, 0.0083, 0.6032], ["O", 0.2119, 0.2933, 0.4813], ["O", 0.6459, 0.3659, 0.7337], ["O", 0.7421, 0.8247, 0.7859], ["O", 0.5751, 0.51, 0.6679], ["Si", 0.7443, 0.7374, 0.5283], ["O", 0.8318, 0.8545, 0.5432], ["O", 0.8841, 0.3414, 0.8826], ["La", 0.8636, 0.6339, 0.783], ["O", 0.1352, 0.1342, 0.9886], ["Si", 0.2412, 0.0071, 0.904], ["Si", 0.1387, 0.6475, 0.5046], ["O", 0.0453, 0.7155, 0.9575], ["O", 0.4655, 0.5255, 0.7431], ["O", 0.5733, 0.9557, 0.6412], ["La", 0.0265, 0.5508, 0.9026], ["O", 0.3544, 0.9845, 0.5708], ["O", 0.9606, 0.9464, 0.4766], ["N", 0.6444, 0.6296, 0.9783], ["O", 0.0914, 0.871, 0.6701], ["N", 0.3879, 0.083, 0.6727], ["N", 0.3102, 0.7065, 0.804], ["O", 0.0627, 0.7375, 0.7836], ["O", 0.6797, 0.2157, 0.6306], ["O", 0.4989, 0.2362, 0.5278], ["O", 0.585, 0.8446, 0.8481], ["O", 0.4634, 0.3072, 0.8368], ["O", 0.9366, 0.4146, 0.538], ["La", 0.3167, 0.3773, 0.7893], ["O", 0.2358, 0.5173, 0.9539], ["La", 0.019, 0.8631, 0.8483], ["Si", 0.1923, 0.6773, 0.7697], ["O", 0.1981, 0.5568, 0.5392], ["La", 0.6636, 0.3692, 0.8439], ["La", 0.7228, 0.9851, 0.7308], ["O", 0.8427, 0.3279, 0.6796], ["Si", 0.7872, 0.3154, 0.7298], ["N", 0.3068, 0.8979, 0.873], ["La", 0.0684, 0.216, 0.8637], ["La", 0.3356, 0.3929, 0.5286], ["Si", 0.8805, 0.5072, 0.5706], ["La", 0.4909, 0.1519, 0.6032], ["O", 0.6548, 0.0722, 0.548], ["O", 0.0858, 0.0404, 0.8072], ["O", 0.3566, 0.3403, 0.6155], ["O", 0.0533, 0.5659, 0.4701], ["Si", 0.2127, 0.7821, 0.6759], ["O", 0.3791, 0.3652, 0.9887], ["O", 0.6917, 0.6111, 0.7293], ["O", 0.8773, 0.8118, 0.6307], ["O", 0.7949, 0.1776, 0.7448], ["O", 0.017, 0.9909, 0.5557], ["O", 0.522, 0.2025, 0.9606], ["Si", 0.5956, 0.5004, 0.7189], ["La", 0.1803, 0.0196, 0.6058], ["La", 0.3534, 0.4887, 0.6733], ["O", 0.8714, 0.795, 0.7119], ["O", 0.1657, 0.7049, 0.8786], ["La", 0.4206, 0.8493, 0.5227], ["O", 0.0422, 0.753, 0.525], ["N", 0.2519, 0.7343, 0.4833], ["Si", 0.7051, 0.9137, 0.8272], ["O", 0.5702, 0.4535, 0.8991], ["O", 0.1796, 0.1942, 0.6545], ["O", 0.7826, 0.7361, 0.4783], ["O", 0.8725, 0.874, 0.9833], ["O", 0.7112, 0.2145, 0.4795], ["La", 0.6098, 0.6644, 0.9001], ["Si", 0.6459, 0.1496, 0.9366], ["La", 0.0636, 0.3692, 0.7165], ["O", 0.2711, 0.97, 0.9554], ["O", 0.4454, 0.4661, 0.4735], ["O", 0.8846, 0.3728, 0.4513], ["La", 0.2759, 0.7391, 0.9485]]}, "definitions": "The barrier for holes is the channel's valence edge less the insulator's, and that for electrons is the insulator's conduction edge less the channel's. By our own rule, the glass's valence edge passes over one filled level for every 20 anions, which in oxides usually puts it 0.2 to 0.7 eV under the highest, and with nitrogen can put it further. Its conduction edge passes over up to as many empty levels that are spread over fewer than ten atoms.", "run_times": ["r²SCAN and HSE06 on the channel's crystal in our DFT code (8 atoms): 26 s on 16 vCPUs (Intel Xeon).", "melt, quench and vibrations of the glass with PET-MAD, 6 runs (101 atoms): 1,865 to 2,825 s each on 4 vCPUs (AMD EPYC).", "r²SCAN relaxation of the glass in our DFT code, 6 runs (101 atoms): 283 to 578 s each on 16 vCPUs (AMD EPYC, Intel Xeon).", "levels of the glass in our DFT code, once with HSE06 and twice with dielectric-dependent PBE0, 6 runs (101 atoms): 199 to 437 s each on 16 vCPUs (AMD EPYC, Intel Xeon).", "melt and quench of the insulator on the channel with PET-MAD, 10 runs (215 atoms): 561 to 1,284 s each on 16 vCPUs (AMD EPYC, Intel Xeon).", "r²SCAN relaxation of the stack in our DFT code, 10 runs (215 atoms): 144 to 646 s each on 16 vCPUs (AMD EPYC, Intel Xeon)."]}